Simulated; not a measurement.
{"formula": "TiO2", "space_group": "Pbcn", "property": "point defect", "of": {"defect": "Nb on Ti's site"}, "method": {"name": "r²SCAN supercell at one k-point, searched from several starting structures in PBEsol, relaxed in VASP, given its energies by single points in our DFT code, corrected for its size, and set against HSE06's band edges", "program": "VASP 6.6.1 for the supercells' structures, with our DFT code for their energies, our DFT code for the band edges and the permittivity, and pydefect 0.10.1 for the correction", "known_error": "Twenty donors' levels were 0.15 eV from measured ones on average, but the seven deeper than 0.1 eV were 0.4 off and the worst 1.4; formation energies were 0.5 eV off for Schottky and Frenkel pairs, nearly all in halides, and a like calculation of neutral oxygen vacancies was 0.8 eV off. All those tests but the oxygen vacancies' had VASP's energies for the supercells, and not our DFT code's. The cells weren't relaxed again in our DFT code, which would usually change the energies only slightly."}, "notes": ["Charges from +1 to −1 were calculated, in a supercell of 96 atoms whose images lie 10.6 Å apart. There, at one mean-value k-point, away from Γ, VASP relaxed ten defect structures with PBEsol, and then, with r²SCAN, the best at each charge that the defect held. A relaxation stops, often at its first step in the second functional, once it is predicted to gain under 4 meV more in the first or 8 meV in the second, and that gain is counted. One that runs out of steps may have up to 50 meV left. The size correction (after Kumagai and Oba) uses a static permittivity of 31 to 88 by axis.", "Only the nearest neighbours are listed, so longer bonds may be left out. In such a compound of Ti, HSE06's gap may be too wide as well as too narrow, and the levels' depths err with it. The edges' error also passes into the formation energies of charged states, and of those with a shallow or localised carrier.", "The remaining notes are on the crystal's structure and ground state.", "A real form can lie above another if it is made at high pressure or temperature. DFT can also misrank two forms, as r²SCAN puts rutile above anatase, and hcp Co above bcc.", "In a wide-gap oxide of Ti, V, Nb, Ta, Mo or W, the gap in r²SCAN is typically 0 to 15% below the measured edge of absorption, by our tests."], "caution": "Some of these results are doubtful; see the notes after them.", "values": {"host_band_gap_eV": 4.19, "stable_charges": [1], "further_charges_may_be_stable": true, "transition_levels": [], "formation_energy_with_fermi_level_at_valence_band_top_eV": {"+1": -3.36}, "formation_energy_with_fermi_level_in_mid_gap_eV": -1.26, "growth_for_these_energies": {"favours_the_defect": "most", "chemical_potentials_from_elements_at_0_K_eV": {"Nb": -2.28, "Ti": -3.69}, "in_equilibrium_with": ["solid Ti₁₅NbO₃₂ from the Materials Project"]}}, "structure": {"cell": {"a": 4.545, "b": 5.513, "c": 4.894}, "sites": [["Ti", "4c", 0, 0.1757, 0.25], ["O", "8d", 0.2289, 0.1182, 0.5808]], "relaxed_in": "r²SCAN", "starting_structure": "a measured one from the Crystallography Open Database"}, "ground_state": {"method": "r²SCAN", "program": "our DFT code", "energy_above_hull_meV_per_atom": 8, "magnetic_order": "none"}, "notes_on_the_results": {"notes": ["Aligned by the mean electrostatic potential, HSE06's valence-band top lies 0.61 eV below r²SCAN's, and its conduction-band bottom 0.56 eV above r²SCAN's, whose gap is 3.02 eV with the supercell's settings. Unless it is said below, a deep level stays put while those edges move, so its depth changes by that edge's shift.", "The formation energies and levels are from single points in our DFT code with r²SCAN, at the same k-point, on the structures that VASP relaxed: the perfect cell's and the defect's at a charge of +1, and also as the trapped electron distorts it. The elements' energies are our DFT code's too, as the chemical potentials are. The structures, the spins, the orbitals that decide which states count and the relaxation that follows a capture are VASP's. So are r²SCAN's own gap and band edges above, and the energy by which the perfect crystal traps a carrier, which therefore compares only roughly with the energies here.", "It isn't known whether the defect can turn negative.", "At a charge of +1, it has 6 O at 1.91 to 2.12 Å, where Ti had 6 O at 1.87 to 2.10 Å. At a charge of 0 the defect has the localised electron. 57% of its orbital is on one Ti, with 13% on another Ti nearby. The first Ti's 6 bonds to O, of 1.87 to 2.09 Å, change by between −0.02 and +0.08 Å.", "Lower forms of this crystal don't count as competing phases. So where a listed phase is only such a form with defects in it, as judged by its atoms' distances to their neighbours, its energy is raised by this crystal's height above that form. That raises solid Ti₁₅NbO₃₂ by 8 meV per atom, and it then stands for this crystal with as many defects.", "The following capture's numbers are only for information, and aren't settled, since the energy of one of its two charges isn't. At a charge of 0 the defect can capture a hole from the valence-band top, which frees 3.84 eV. The atoms then move, by 1.1 amu^½ Å in mass-weighted distance, and give 0.55 eV to phonons, so the emission peaks at 3.29 eV. Of that relaxation, 0.23 eV is the correction for the cell's size, mostly for the ions' polarisation beyond it. The motion and its forces are only those within the cell. By the forces that set off that motion, the phonons' mean energy is 86 meV, and so the Huang–Rhys factor is 6.4. That makes the band 0.51 eV wide at half its height in the cold, and 0.53 eV at 300 K. The two states' parabolas cross 4.9 eV up, which is the classical barrier to capture without light. Any error in HSE06's gap passes into these energies.", "Where Nb has a partly filled d or f shell, its levels are less sure, since r²SCAN misplaces such a shell. At a charge of −1 the extra electrons spread widely from each of the search's usual starting structures that settled in PBEsol, whose conduction band lies too low. So four distorted starting structures were relaxed again at a k-point where that band lies 0.11 eV higher. None gave a settled structure with those electrons localised in the gap. A DX centre isn't ruled out.", "An electron traps itself beside it by 0.36 eV, and in the perfect crystal by 0.24 eV, both by VASP, so the defect hardly binds it, and the energy and levels at a charge of 0 aren't counted.", "These numbers aren't settled, and are only for information. With the Fermi level at the valence-band top, the formation energy came out at 0.49 eV at a charge of 0. A localised carrier's energy is from an orbital of the distorted cell without it, and moves with its band edge from r²SCAN to HSE06. Counted from the valence-band top, the runs put the level (+1/0) at 3.84 eV.", "O₂ is taken as no richer than at 1000 K and 1 bar, and all else is at 0 K. With the Fermi level less than 3.36 eV above the valence-band top its energy is below zero, so it would form until it had pushed the Fermi level back.", "The remaining notes are on the crystal's structure and ground state.", "The crystal lies 8 meV per atom above another structure of this formula, a measured one (COD 7206075) in space group I4_1/amd."]}, "run_times": {"this_property": ["Our DFT code, r²SCAN single point, 4 runs: from 7 s (12 atoms, 72 k-points) to 63 s (96 atoms, 1 k-point, charged cell) on 4 vCPUs, summing to 2.8 min.", "Our DFT code, HSE06 single point with band energies (12 atoms, 54 k-points, bands at 4 k-points): 35 s on 16 vCPUs (AMD EPYC).", "Our DFT code, r²SCAN single point with band energies, 2 runs (12 atoms, 192 k-points): 8 s (bands at 4 k-points) and 10 s (bands at 18 k-points) on 4 vCPUs.", "Our DFT code, r²SCAN DFPT Γ-point phonons, permittivity and Born charges with their ground state (12 atoms, 72 k-points, further k-points of its own for the field's response): 19 s on 16 vCPUs (AMD EPYC).", "pydefect, finite-size charge corrections, 20 runs: 2 to 4 s each on 4 vCPUs (AMD EPYC), summing to 49 s.", "Its runs, timed or not, include those on the perfect crystal, and any on an element, but not those behind its hull of competing phases."]}}